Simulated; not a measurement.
{"formula": "CdCr2O4", "space_group": "Fd-3m", "property": "magnetocrystalline anisotropy and orbital moments", "method": {"name": "r²SCAN with spin–orbit coupling, by second variation with a local stand-in for r²SCAN's exchange–correlation kernel in the spins' response", "program": "dft", "known_error": "We haven't tested its orbital moments against measurements."}, "notes": ["The crystal and its order are cubic, so to second order in the coupling no direction is favoured. The fourth-order constant that is left isn't calculated.", "Orbital moments are means over a site's atoms, within atomic spheres, in second variation, and positive where parallel to the atom's spin.", "The finest k-mesh has 64 points, with 96 empty bands and a smearing of 0.05 eV.", "The remaining notes are on the crystal's structure and ground state.", "In our tests on oxides, the gap in r²SCAN with a U missed measured ones by 0.5 eV on average, and was about as often too wide as too narrow.", "r²SCAN+U can choose the wrong magnetic order, or give one to a crystal that really has none."], "values": {"anisotropy_constant_MJ_per_m3": null, "spin_magnetisation_T": 0.87, "orbital_moments_μB": {"spins along a": {"Cr": -0.026}}}, "structure": {"origin_choice": 2, "cell": {"a": 8.625}, "sites": [["Cd", "8a", 0.125, 0.125, 0.125], ["Cr", "16d", 0.5, 0.5, 0.5], ["O", "32e", 0.2685, 0.2685, 0.2685]], "relaxed_in": "r²SCAN+U (U = 1 eV on Cr)", "starting_structure": "a measured one from the Crystallography Open Database"}, "ground_state": {"method": "r²SCAN+U", "program": "dft", "energy_above_hull_meV_per_atom": 0, "magnetic_order": "ferromagnetic"}, "notes_on_the_results": {"notes": ["Spin–orbit coupling is added to the collinear state by second variation. In r²SCAN the spin moments within atomic spheres are Cr 2.48 μB. This calculation leaves out the U, so its moments and gap differ from the ground state's. Without spin–orbit coupling, and on a rough k-mesh, the gap is about 2.1 eV."]}, "run_times": {"this_property": ["r²SCAN single point with force-theorem magnetic anisotropy (14 atoms, 4×4×4 k-mesh, spin-polarised): 27 s on 4 vCPUs (AMD EPYC)."]}}